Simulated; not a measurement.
{"formula": "MnSn2", "space_group": "I4/mcm", "property": "magnetic ground state among collinear orders", "method": {"name": "r²SCAN", "program": "dft", "known_error": "On metals of V to Ni other than oxides and halides in our tests, it told rightly whether a magnet has a net moment or is an antiferromagnet in 82 of 96, made strong magnets' net moments 14% too large on average, and gave moments to 13 of 22 that have no magnetic order."}, "notes": ["The moments are spins alone, and a site's is that within a sphere whose radius is about 0.4 of its atom's shortest bond.", "The values with spin–orbit coupling rest on a further run, with no atom moved and the spins started along c. All the others leave it out.", "r²SCAN puts grey tin, the reference for Sn, about 0.1 eV per atom too far below white tin, the metal (against the real difference in Mehl et al., arXiv:2010.07168). So a metal's formation energy can be about 0.1 eV too high for each Sn atom, as our fit to measured intermetallics also finds, with a wide scatter. That changes its energy above the hull only where elemental Sn is a competing phase.", "r²SCAN can give a metal moments that are too large, or that the real one lacks, and can choose the wrong order.", "r²SCAN's large moments on Mn made several metals' volumes over 5% too large in our tests."], "caution": "Some of these results are doubtful; see the notes after them.", "values": {"magnetic_order": "antiferromagnetic", "kind_of_order_is_decided_in_this_method": true, "net_moment_μB_per_formula_unit": 0.0, "site_moments_μB": {"Mn": [3.58, -3.58]}, "with_spin_orbit": {"sizes_of_spin_moments_μB": {"Mn": 3.59}}, "without_it_on_the_same_k_points": {"sizes_of_spin_moments_μB": {"Mn": 3.59}}, "list_of_orders": [{"order": "the ground state's order (spins opposed in half of the Mn–Mn pairs at 2.75 Å and all at 4.79 Å)", "energy_meV_per_magnetic_atom": -83}, {"order": "spins opposed in none of the Mn–Mn pairs at 2.75 Å and half at 4.79 Å", "energy_meV_per_magnetic_atom": -47}, {"order": "spins opposed in all of the Mn–Mn pairs at 2.75 Å and all at 4.79 Å", "energy_meV_per_magnetic_atom": -11.5}, {"order": "parallel spins", "energy_meV_per_magnetic_atom": 0}]}, "structure": {"cell": {"a": 6.734, "c": 5.577}, "sites": [["Mn", "4a", 0, 0, 0.25], ["Sn", "8h", 0.1656, 0.6656, 0]], "relaxed_in": "r²SCAN", "starting_structure": "a measured one from the Crystallography Open Database"}, "measured": ["The measured magnetic order is antiferromagnetic, by magnetic and transport measurements (Yang et al., Physical Chemistry Chemical Physics, 2022).", "The measured ordered moment of its Mn atoms is 2.33 μB (quoted by Perry, thesis, 2006).", "A real order can be non-collinear, or repeat over a longer distance than any of the few arrangements that are calculated.", "An ordered moment that is measured by neutrons includes the orbital part, and in an antiferromagnet is lowered by zero-point fluctuations of the spins, while a calculated one is the spin within a sphere."], "ground_state": {"method": "r²SCAN", "program": "dft", "energy_above_hull_meV_per_atom": 49}, "notes_on_the_results": {"notes": ["By their coarse meshes of k-points, the list's energies can be several meV off.", "Its volume ends 6% larger than in the measured structure from which it began, which is beyond the usual error.", "Spins are opposed in half of the Mn–Mn pairs at 2.79 Å.", "This is the lowest state found from nine collinear starts. The list's distances and energies, per Mn, are from rougher runs with fewer k-points, on the structure to which parallel spins first relaxed. With the two compared states relaxed and with the full k-points, this state lies 78 meV per Mn below parallel spins. The list leaves out further states, from +1.4 up.", "In its magnetic order, a distortion shifts atoms by up to 0.03 Å, which is averaged out in the structure that is given."]}}